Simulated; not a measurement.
{"formula": "PtRh3Te8", "space_group": "C2/m", "property": "electric field gradients and quadrupole couplings", "method": {"name": "r²SCAN+rVV10", "program": "dft", "known_error": "These runs use's own PAW data, which differ from the ground state's."}, "notes": ["The gradients are for atoms at rest. Vzz is the tensor's principal value of largest size. A site's number counts its element's sites in the structure's order.", "Spin–orbit coupling is left out, which can move the gradients at and beside Pt and Te. In our tests it moved some heavy elements' by next to nothing, and Bi's in Bi₂Se₃ by over half.", "We haven't compared a gradient at Pt with measurement, so the known error doesn't cover it."], "values": {"sites": {"Pt": {"Vzz_1e21_V_per_m2": 6.53, "asymmetry": 0.25, "Vzz_axis": "at 56° to its shortest bond (to Te)"}, "Rh1": {"Vzz_1e21_V_per_m2": 2.77, "asymmetry": 0.53}, "Rh2": {"Vzz_1e21_V_per_m2": 2.73, "asymmetry": 0.21}, "Te1": {"Vzz_1e21_V_per_m2": 14.7, "asymmetry": 0.46}, "Te2": {"Vzz_1e21_V_per_m2": 7.96, "asymmetry": 0.23}, "Te3": {"Vzz_1e21_V_per_m2": 13.2, "asymmetry": 0.46}}}, "structure": {"cell": {"a": 10.689, "b": 7.932, "c": 8.68, "beta": 127.73}, "sites": [["Pt", "2a", 0, 0, 0], ["Rh", "2b", 0, 0.5, 0], ["Rh", "4f", 0.25, 0.25, 0.5], ["Te", "4i", 0.0433, 0, 0.3396], ["Te", "4i", 0.4594, 0, 0.665], ["Te", "8j", 0.2105, 0.2535, 0.1677]], "relaxed_in": "r²SCAN+rVV10", "starting_structure": "a calculated one from the Alexandria database"}, "ground_state": {"method": "r²SCAN+rVV10", "program": "dft", "energy_above_hull_meV_per_atom": 18, "magnetic_order": "none"}, "notes_on_the_results": {"notes": ["By Löwdin's projections in the DFT code, Pt's d orbitals hold 8.92 electrons, and dxy + dx²−y² − (dxz + dyz)/2 − dz² is −0.03, with z along the axis of Vzz. These counts move charge from anions to cations, so they compare only between sites with like neighbours, and to about 0.03 electron. A positive imbalance makes Vzz more positive, but uneven p orbitals, which aren't counted, often outweigh it.", "The gradient at Pt is what is left of large parts that cancel.", "At Rh1, Rh2, Te1, Te2 and Te3, a coarser mesh of k-points may change the gradient by up to a quarter, or by 0.04 × 10²¹ V/m² where it is small."]}, "run_times": {"this_property": ["r²SCAN+rVV10 single point with electric field gradients (12 atoms, 640 k-points): 63 s on 16 vCPUs (Intel Xeon).", "r²SCAN+rVV10 single point with electric field gradients on a coarser k-mesh as a check (12 atoms, 320 k-points): 1.9 min on 4 vCPUs (Intel Xeon).", "r²SCAN+rVV10 single point (12 atoms, 320 k-points): 20 s on 16 vCPUs (AMD EPYC).", "Together these used 30 vCPU-minutes."]}}